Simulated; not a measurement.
{"formula": "V2W2Mo5", "space_group": "P-1", "property": "Bader charges", "method": {"name": "r²SCAN, with Bader's analysis of the density", "program": "our DFT code", "known_error": "In our tests on over 100 crystals, our DFT code's and VASP's mean charges of an element differed by 0.01 e in the median, and by about 0.3 e at most, in perchlorates, where our DFT code's match a calculation with all the electrons."}, "notes": ["Sites are numbered by element in the order of the structure's list, and are given only where an element's atoms differ by 0.05 e or more.", "A Bader charge is not an oxidation state: in a salt it's usually smaller, and in an alloy it also counts how the atoms share the space.", "Our own script averages the atoms' charges, and gives any maximum of the density on a bond between two like atoms of a non-metal or metalloid to those atoms.", "Electrons between the atoms, as in an electride, count as an atom's unless the density has a maximum there.", "The values leave out spin–orbit coupling."], "values": {"mean_charges_e": {"V": 0.63, "W": -0.25, "Mo": -0.15}, "charges_of_unlike_sites_e": {"Mo1": -0.15, "Mo2": -0.24, "Mo3": -0.06}, "mean_basin_volumes_Å3": {"V": 11.3, "W": 16.9, "Mo": 16.0}}, "structure": {"cell": {"a": 2.716, "b": 6.764, "c": 7.637, "alpha": 100.83, "beta": 90.18, "gamma": 97.67}, "sites": [["V", "2i", 0.3274, 0.9997, 0.6645], ["W", "2i", 0.2239, 0.6691, 0.1132], ["Mo", "1a", 0, 0, 0], ["Mo", "2i", 0.1098, 0.3265, 0.5541], ["Mo", "2i", 0.4439, 0.3308, 0.2241]], "relaxed_in": "r²SCAN", "starting_structure": "a calculated one from the Alexandria database"}, "ground_state": {"method": "r²SCAN", "program": "our DFT code", "energy_above_hull_meV_per_atom": 30, "magnetic_order": "none"}, "run_times": {"this_property": ["Our DFT code, r²SCAN single point with Bader charges (9 atoms, 720 k-points): 31 s on 16 vCPUs (AMD EPYC)."]}}